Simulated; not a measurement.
{"formula": "Sc5Ga3", "space_group": "P6_3/mcm", "property": "relaxed structure and ground state", "method": {"name": "LDA", "program": "dft", "in_general": "The crystal is relaxed with density functional theory in a plane-wave PAW code, using LDA, the local density approximation, with spin. DFT starts from a learned potential's guess (PET-MAD or PET-OMat) where that lies near the starting structure, and from the starting structure too where the guess goes far. A few collinear magnetic orders are tried wherever a moment survives, and the relaxation keeps the starting symmetry unless such an order lowers it. All this is at 0 K, for perfectly ordered crystals, without zero-point energy, spin–orbit coupling, a Hubbard U or long-range dispersion forces.", "caveats": ["Its PAW files were made for PBE, and in tests two programs' LDA formation energies typically differed by 0.01 eV per atom, and by 0.02 in oxides."]}, "values": {"volume_Å3_per_atom": 19.59, "density_g_per_cm3": 4.6, "formation_energy_eV_per_atom": -0.554, "band_gap_eV": 0.0, "magnetic_order": "none"}, "structure": {"cell": {"a": 7.916, "c": 5.776}, "sites": [["Sc", "4d", "1/3", "2/3", 0], ["Sc", "6g", 0.2405, 0, 0.25], ["Ga", "6g", 0.6002, 0, 0.25]], "relaxed_in": "LDA", "starting_structure": "a calculated one from the Materials Project", "before_relaxation": {"space_group": "P6_3/mcm", "cell": {"a": 8.092, "c": 5.948}, "sites": [["Sc", "4d", "1/3", "2/3", 0], ["Sc", "6g", 0.2447, 0, 0.25], ["Ga", "6g", 0.603, 0, 0.25]]}}, "notes_on_the_results": {"notes": ["Relaxed Sc₅Ga₃: space group P6_3/mcm, 16 atoms in the primitive cell, 19.59 Å³ per atom, 4.60 g/cm³", "Neighbours: Sc1 has 6 Ga at 2.82 Å and 8 Sc (2 at 2.89 and 6 at 3.40 Å). Sc2 has 5 Ga (2 at 2.76, 1 at 2.85 and 2 at 3.15 Å) and 10 Sc (2 at 3.30, 4 at 3.40 and 4 at 3.46 Å). Ga has 9 Sc at 2.76 to 3.15 Å and 2 Ga at 3.30 Å.", "Formation energy: −0.554 eV per atom, from hcp Sc (space group P6_3/mmc) and α-Ga (space group Cmce).", "Magnetism: no moments. No lower state came from starting with parallel or opposed spins.", "Band gap (LDA): none, so it is a metal. The density of states at the Fermi level, averaged over about 0.1 eV, is 1.32 per eV per atom."]}, "run_times": {"this_calculation": ["The learned potential PET-MAD, first guess at the structure, which DFT may not use (16 atoms): 12 s on 4 vCPUs (Intel Xeon).", "LDA single point, 15 runs (16 atoms): from 10 s (6×6×6 k-mesh, light settings) to 53 s (150 k-points, spin-polarised, light settings) on 4 vCPUs, summing to 6.3 min.", "LDA single point, 3 runs (spin-polarised, light settings): from 13 s (32 atoms, 75 k-points) to 45 s (32 atoms, 108 k-points) on 16 vCPUs, summing to 72 s.", "LDA relaxation (16 atoms, 150 k-points, 6 steps): 11 s on 16 vCPUs (Intel Xeon).", "LDA single point with band energies (16 atoms, 175 k-points, bands at 96 k-points): 9 s on 16 vCPUs (AMD EPYC).", "Together these used 51 vCPU-minutes."]}}